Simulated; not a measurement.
{"formula": "Mg3Al2Si3O12", "space_group": "Ia-3d", "property": "relaxed structure and ground state", "method": {"name": "optB88-vdW", "program": "VASP 6.6.1", "in_general": "The crystal is relaxed with density functional theory in VASP, a plane-wave PAW code, using optB88-vdW, a nonlocal van der Waals functional, with spin. DFT starts from a learned potential's guess (PET-MAD or PET-OMat) where that lies near the starting structure, and from the starting structure too where the guess goes far. A few collinear magnetic orders are tried wherever a moment survives, and the relaxation keeps the starting symmetry unless such an order lowers it. All this is at 0 K, for perfectly ordered crystals, without zero-point energy, spin–orbit coupling or a Hubbard U. VASP gives the energies, forces and stresses, and our own optimiser moves the atoms and the cell, with the stress corrected for the finite cutoff."}, "values": {"volume_Å3_per_atom": 9.56, "density_g_per_cm3": 3.5, "formation_energy_eV_per_atom": -3.109, "band_gap_eV": 5.19, "least_direct_gap_eV": 5.23, "magnetic_order": "none"}, "structure": {"cell": {"a": 11.522}, "sites": [["Mg", "24c", 0.125, 0, 0.25], ["Al", "16a", 0, 0, 0], ["Si", "24d", 0.375, 0, 0.25], ["O", "96h", 0.0326, 0.551, 0.3467]], "relaxed_in": "optB88-vdW", "starting_structure": "a measured one from the Crystallography Open Database", "before_relaxation": {"space_group": "Ia-3d", "cell": {"a": 11.454}, "sites": [["Mg", "24c", 0.125, 0, 0.25], ["Al", "16a", 0, 0, 0], ["Si", "24d", 0.375, 0, 0.25], ["O", "96h", 0.0329, 0.5503, 0.3467]]}}, "measured": ["Measured at 300 K: a = 11.454 Å (Pavese et al., American Mineralogist 80, 457, 1995; COD 9001685). The relaxed volume is 1.8% larger. In the measured cell, the relaxed fractional coordinates put every atom within 0.01 Å of its measured place."], "notes_on_the_results": {"notes": ["Relaxed Mg₃Al₂Si₃O₁₂: space group Ia-3d, 80 atoms in the primitive cell, 9.56 Å³ per atom, 3.50 g/cm³", "Neighbours: Mg has 8 O (4 at 2.21 and 4 at 2.35 Å). Al has 6 O at 1.90 Å [AlO₆ octahedron]. Si has 4 O at 1.65 Å [SiO₄ tetrahedron, angles 100 to 115°]. O has 1 Si at 1.65 Å, 1 Al at 1.90 Å (Si–O–Al 130°) and 2 Mg at 2.21 and 2.35 Å. The shortest Mg–Si distance is 2.88 Å, Mg–Al 3.22 Å, Al–Si 3.22 Å, Mg–Mg 3.53 Å and Si–Si 3.53 Å.", "Formation energy: −3.109 eV per atom, from hcp Mg (space group P6_3/mmc), fcc Al (space group Fm-3m), Si (space group Fd-3m) and O₂ molecules.", "Magnetism: no moments survive from a start with parallel spins.", "Band gap (optB88-vdW): 5.19 eV, indirect, from H to Γ. The least direct gap is 5.23 eV, at Γ."]}, "run_times": {"this_calculation": ["The learned potential PET-MAD, first guess at the structure, which DFT may not use (80 atoms): 13 s on 4 vCPUs (Intel Xeon).", "VASP, optB88-vdW single point, 2 runs (80 atoms): 3.5 min (3×3×3 k-mesh) and 3.6 min (2×2×2 k-mesh, spin-polarised, light settings) on 32 vCPUs.", "The learned potential PET-OMat, finite-difference Hessian to precondition DFT's relaxation (80 atoms): 13 s on 4 vCPUs (AMD EPYC).", "VASP, optB88-vdW relaxation (80 atoms, 2×2×2 k-mesh, 3 steps): 6.2 min on 32 vCPUs (AMD EPYC).", "VASP, optB88-vdW single point with band energies (80 atoms, 3×3×3 k-mesh, bands at 34 k-points): 20 min on 32 vCPUs (Intel Xeon).", "Together these used 18 vCPU-hours."]}}